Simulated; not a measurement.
{"formula": "CaY2O4", "space_group": "Cmcm", "property": "infrared spectrum", "method": {"name": "r²SCAN, from the harmonic vibrations at Γ and the Born charges", "program": "dft", "known_error": "In our tests of r²SCAN on 200 measured infrared and Raman lines of 41 crystals, half of the frequencies were within 1.6% and nine in ten within 7%, soft ones worst, but no intensity was compared with a measurement."}, "notes": ["By symmetry, the optical modes are 6Ag + 4B1g + 2B2g + 6B3g, seen in Raman spectra alone; 7B1u + 7B2u + 4B3u, seen in infrared spectra alone; and 3Au, seen in neither.", "Only a few kinds of bond are examined in naming a mode's motion, so it may also stretch others.", "The lines are at their harmonic, transverse frequencies. Stability away from Γ wasn't calculated. Intensities are areas, averaged over directions and for a mole of the formula as it's written. A relative one has the largest as 100, and is null where symmetry forbids the line. Brackets give the direction of the field that is absorbed. Only the main shares of the kinetic energy are given.", "The remaining notes are on the crystal's structure and ground state.", "The gap in r²SCAN is typically 20 to 30% too narrow, by our tests."], "caution": "The crystal's structure or ground state is in some doubt; see the notes after the results.", "values": {"infrared_active_lines": 18, "strongest_line_cm-1": 275, "its_intensity_km_per_mol": 2071, "total_intensity_km_per_mol": 5978, "highest_polar_longitudinal_frequency_cm-1": 615, "lines": [{"frequency_cm-1": 33, "symmetry": "Au", "relative_intensity": null, "raman_active": false, "kinetic_energy": "Y 81%, O 19%"}, {"frequency_cm-1": 47, "symmetry": "B1u (∥ c)", "relative_intensity": 6, "raman_active": false, "kinetic_energy": "Y 42%, O 37%, Ca 21%"}, {"frequency_cm-1": 108, "symmetry": "B1g", "relative_intensity": null, "raman_active": true, "kinetic_energy": "Ca 81%, O 16%"}, {"frequency_cm-1": 113, "symmetry": "B3u (∥ a)", "relative_intensity": 0, "raman_active": false, "kinetic_energy": "Ca 67%, Y 20%"}, {"frequency_cm-1": 121, "symmetry": "B2g", "relative_intensity": null, "raman_active": true, "kinetic_energy": "Y 97%"}, {"frequency_cm-1": 125, "symmetry": "B1g", "relative_intensity": null, "raman_active": true, "kinetic_energy": "Y 94%"}, {"frequency_cm-1": 135, "symmetry": "B1u (∥ c)", "relative_intensity": 12, "raman_active": false, "kinetic_energy": "Ca 43%, Y 37%, O 20%"}, {"frequency_cm-1": 155, "symmetry": "B2u (∥ b)", "relative_intensity": 2, "raman_active": false, "kinetic_energy": "Y 69%, O 30%"}, {"frequency_cm-1": 162, "symmetry": "B3g", "relative_intensity": null, "raman_active": true, "kinetic_energy": "Y 69%, Ca 28%"}, {"frequency_cm-1": 165, "symmetry": "Ag", "relative_intensity": null, "raman_active": true, "kinetic_energy": "Ca 53%, Y 35%"}, {"frequency_cm-1": 191, "symmetry": "B3g", "relative_intensity": null, "raman_active": true, "kinetic_energy": "Ca 66%, Y 25%"}, {"frequency_cm-1": 205, "symmetry": "B2u (∥ b)", "relative_intensity": 9, "raman_active": false, "kinetic_energy": "O 46%, Ca 44%"}, {"frequency_cm-1": 227, "symmetry": "Ag", "relative_intensity": null, "raman_active": true, "kinetic_energy": "Y 98%"}, {"frequency_cm-1": 258, "symmetry": "B1u (∥ c)", "relative_intensity": 1, "raman_active": false, "kinetic_energy": "O 60%, Y 26%"}, {"frequency_cm-1": 265, "symmetry": "B3g", "relative_intensity": null, "raman_active": true, "kinetic_energy": "Y 90%"}, {"frequency_cm-1": 275, "symmetry": "B3u (∥ a)", "relative_intensity": 100, "raman_active": false, "kinetic_energy": "O 76%", "motion": "stretches Y–O and Ca–O"}, {"frequency_cm-1": 280, "symmetry": "Au", "relative_intensity": null, "raman_active": false, "kinetic_energy": "O 81%, Y 19%", "motion": "stretches Y–O"}, {"frequency_cm-1": 296, "symmetry": "B2u (∥ b)", "relative_intensity": 48, "raman_active": false, "kinetic_energy": "O 50%, Y 36%", "motion": "stretches Y–O"}, {"frequency_cm-1": 300, "symmetry": "B1u (∥ c)", "relative_intensity": 37, "raman_active": false, "kinetic_energy": "O 85%", "motion": "stretches Y–O"}, {"frequency_cm-1": 301, "symmetry": "B1g", "relative_intensity": null, "raman_active": true, "kinetic_energy": "O 84%, Ca 16%", "motion": "stretches Ca–O"}, {"frequency_cm-1": 312, "symmetry": "B3u (∥ a)", "relative_intensity": 4, "raman_active": false, "kinetic_energy": "O 88%", "motion": "stretches Ca–O and Y–O"}, {"frequency_cm-1": 317, "symmetry": "Ag", "relative_intensity": null, "raman_active": true, "kinetic_energy": "Ca 44%, Y 33%, O 23%", "motion": "stretches Ca–O"}, {"frequency_cm-1": 326, "symmetry": "B2u (∥ b)", "relative_intensity": 39, "raman_active": false, "kinetic_energy": "O 73%, Ca 26%", "motion": "stretches Ca–O and Y–O"}, {"frequency_cm-1": 346, "symmetry": "B1u (∥ c)", "relative_intensity": 14, "raman_active": false, "kinetic_energy": "O 79%, Y 16%", "motion": "stretches Y–O"}, {"frequency_cm-1": 346, "symmetry": "B2g", "relative_intensity": null, "raman_active": true, "kinetic_energy": "O 97%", "motion": "stretches Y–O"}, {"frequency_cm-1": 355, "symmetry": "B1g", "relative_intensity": null, "raman_active": true, "kinetic_energy": "O 97%", "motion": "stretches Y–O"}, {"frequency_cm-1": 364, "symmetry": "B3g", "relative_intensity": null, "raman_active": true, "kinetic_energy": "O 94%", "motion": "stretches Y–O"}, {"frequency_cm-1": 371, "symmetry": "Ag", "relative_intensity": null, "raman_active": true, "kinetic_energy": "O 68%, Y 31%", "motion": "stretches Y–O"}, {"frequency_cm-1": 373, "symmetry": "Au", "relative_intensity": null, "raman_active": false, "kinetic_energy": "O 100%", "motion": "stretches Y–O"}, {"frequency_cm-1": 377, "symmetry": "B3u (∥ a)", "relative_intensity": 0, "raman_active": false, "kinetic_energy": "O 100%", "motion": "stretches Y–O"}, {"frequency_cm-1": 392, "symmetry": "B3g", "relative_intensity": null, "raman_active": true, "kinetic_energy": "O 95%", "motion": "stretches Y–O and Ca–O"}, {"frequency_cm-1": 405, "symmetry": "B2u (∥ b)", "relative_intensity": 0, "raman_active": false, "kinetic_energy": "O 99%", "motion": "stretches Y–O"}, {"frequency_cm-1": 419, "symmetry": "Ag", "relative_intensity": null, "raman_active": true, "kinetic_energy": "O 99%", "motion": "stretches Y–O"}, {"frequency_cm-1": 451, "symmetry": "B1u (∥ c)", "relative_intensity": 13, "raman_active": false, "kinetic_energy": "O 97%", "motion": "stretches Y–O"}, {"frequency_cm-1": 493, "symmetry": "Ag", "relative_intensity": null, "raman_active": true, "kinetic_energy": "O 97%", "motion": "stretches Ca–O and Y–O"}, {"frequency_cm-1": 517, "symmetry": "B2u (∥ b)", "relative_intensity": 0, "raman_active": false, "kinetic_energy": "O 85%"}, {"frequency_cm-1": 555, "symmetry": "B2u (∥ b)", "relative_intensity": 0, "raman_active": false, "kinetic_energy": "O 94%", "motion": "stretches Y–O"}, {"frequency_cm-1": 558, "symmetry": "B1u (∥ c)", "relative_intensity": 2, "raman_active": false, "kinetic_energy": "O 100%", "motion": "stretches Y–O"}, {"frequency_cm-1": 603, "symmetry": "B3g", "relative_intensity": null, "raman_active": true, "kinetic_energy": "O 90%", "motion": "stretches Y–O"}]}, "structure": {"cell": {"a": 3.299, "b": 10.991, "c": 10.884}, "sites": [["Ca", "4c", 0, 0.1122, 0.25], ["Y", "8f", 0, 0.3677, 0.0745], ["O", "4a", 0, 0, 0], ["O", "4c", 0, 0.4673, 0.25], ["O", "8f", 0, 0.2673, 0.6133]], "relaxed_in": "r²SCAN", "starting_structure": "a calculated one from the Materials Project"}, "ground_state": {"method": "r²SCAN", "program": "dft", "energy_above_hull_meV_per_atom": 74, "magnetic_order": "none"}, "notes_on_the_results": {"notes": ["The Born charges, as means over directions and each element's atoms, are 2.46 for Ca, 3.72 for Y and −2.48 for O. A line's dipole needn't follow from the mean Born charges, since their principal values run from −3.09 to −1.61 for O.", "The remaining notes are on the crystal's structure and ground state.", "Another structure of this formula, one from the Materials Project in space group Fd-3m, lies 17 meV per atom below the crystal."]}, "run_times": {"this_property": ["r²SCAN DFPT Γ-point phonons, permittivity and Born charges with their ground state (14 atoms, 81 k-points, further k-points of its own for the field's response): 35 s on 16 vCPUs (AMD EPYC)."]}}